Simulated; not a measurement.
{"title": "HF breaking the Ge–Ge back bond of (*Ge)(*GeH)₂GeF, with NH₃ as the proton's relay, on Ge(110), with one H on each top Ge atom", "sort": "cleavage of a back bond", "process": "chemical etching, by neutral molecules or atoms in a vacuum, with no ions, light or solvent", "equation": "(*Ge)(*GeH)₂GeF + HF(g) + NH₃(g) → (*GeH)₂GeF₂ + *GeH + NH₃(g)", "notation": "A star marks an atom that is bound to the rest of the solid, a dot a dangling bond, and (g) one molecule or atom in the gas.", "surface": "Ge(110), with one H on each top Ge atom. On the reacting Ge atom, F took the place of H.", "molecules": ["HF, hydrogen fluoride", "NH₃, ammonia"], "series": [{"series": "A molecule breaks one of a surface atom's bonds (the etchant: HF; the surface: Ge(110), with one H on each top Ge atom; the site: 1; the bond: to *Ge (a back bond); the atom's end groups: F; the atom's bonds to the solid: 3)", "what_changes": "the proton's relay", "here": "NH₃"}, {"series": "A molecule breaks one of a surface atom's bonds (the etchant: HF; the proton's relay: NH₃; the surface: Ge(110), with one H on each top Ge atom; the site: 1; the atom's end groups: F; the atom's bonds to the solid: 3; the kind of bond: one to the solid)", "what_changes": "the bond", "here": "to *Ge (a back bond)"}, {"series": "A molecule breaks one of a surface atom's bonds (the etchant: HF; the proton's relay: NH₃; the atom's end groups: F; the atom's bonds to the solid: 3; the kind of bond: one to the solid)", "what_changes": "the surface and its site, and where an atom has unlike bonds the one that breaks", "here": "Ge(110), with one H on each top Ge atom; site 1; (*Ge)(*GeH)₂GeF; bond to *Ge (a back bond)"}, {"series": "A molecule breaks one of a surface atom's bonds (the etchant: HF; the proton's relay: NH₃; the surface: Ge(110), with one H on each top Ge atom; the site: 1; the atom's end groups at first: F; the kind of bond: one to the solid; the earlier steps' gas: HF)", "what_changes": "the number of earlier steps on that atom, and where an atom has unlike bonds the one that breaks", "here": "0, (*Ge)(*GeH)₂GeF, bond to *Ge (a back bond)"}], "method": {"slab": "The slab was cut from the bulk crystal, with 5 atomic layers and an H-capped back. The lowest layer and its H are held. For this record DFT relaxed all but the 24 held atoms of the slab's 84 (Ge₆₀H₂₃F), in a periodic cell of 12.00 by 11.31 Å at 90° (1.36 nm²) that is 27.5 Å high. The cell's sides and the held atoms' places were set beforehand, with our DFT code, another plane-wave PAW code.", "dft": "Plane-wave PAW DFT in VASP 6.6.1, with a cutoff of 500 eV, a 2×2 mesh of k-points shifted from Γ by 0.5 and 0.5 of a step, Gaussian smearing of 0.01 eV and a dipole correction. Each gas is one molecule in a box, at the same cutoff. The PAW datasets are VASP's F_GW_new, Ge_GW, Ge_d, H_GW and N_GW_new, whose projectors are applied in real space on slabs. Of an element's two, the one with the d shell as valence is for its atoms in the bonds that the search named, those that leave, those bound to N, O or F before the step, and a gas's. Structures were converged on r²SCAN+rVV10's own forces, to 0.045 eV/Å unless a doubt says otherwise, by our optimiser, in which a learned potential only chooses the next point. Each energy is then a single point from a fresh start, with its total moment held at a whole number. Where a closed shell on a slab had orbitals that polarise easily, or a narrow gap, a start with opposed moments was tried too, and a triplet if that won, if the gap was narrow or, in r²SCAN+rVV10, if one atom had filled and empty levels close together. A molecule with a small gap was tried at other total moments. Other methods began from r²SCAN+rVV10's moments, and on a slab kept an open shell's total. The lowest state is given, and that search can miss a lower one. The values in HSE06-D3(BJ), rev-vdW-DF2 and RPBE are such single points on r²SCAN+rVV10's structures, and not those methods' own minima or saddles. RPBE has no dispersion term, so can put a state that dispersion binds, as it does a large adsorbed molecule, far too high. Short launches in RPBE start each run, seed its spins, and print the charges of r²SCAN+rVV10's orbitals, which they then hold still. Their energies and forces, of which VASP can warn, aren't used. HSE06's exact exchange is on VASP's coarser grid (PRECFOCK = Fast), which by an estimate puts about 1% of such cases off by 0.02 to 0.05 eV, or over 10% of a small value.", "search": "Paths were searched with the potential PET-MAD (PET-MAD-S 1.6, learned from r²SCAN without spin), with D3(BJ) added. From 1 choice of reacting atoms it relaxed 152 poses with the bonds half made, tried to climb from 2 of them to saddles, and drove the bonds from 16 other starts, and found 6 paths, repeats included. 3 of the lowest paths were then tried in DFT. The record gives one that runs downhill from the gas if there is one, and otherwise the lowest, preferring those without side reactions. Each saddle has a negative curvature in DFT, and was followed down on both sides. A lower path, or another reaction altogether, may exist. Any barrier between the gas and the path's start wasn't searched for in DFT. Beside those counts, a second search from 22 new starts, with another learned potential, offered DFT two further paths. The path that is given came from it. The lowest product was also sought by a second search, from new starts.", "clusters": "A value “on a cluster” is the slab's in HSE06-D3(BJ), plus the named method's less HSE06-D3(BJ)'s on H19F2Ge7N, which is cut from each structure around the reacting atoms, with H on its 13 cut bonds. A gas is its own cluster. Those runs are PySCF's, all-electron and scalar-relativistic (X2C), with density fitting and no counterpoise correction. The functionals are in x2c-TZVPPall with added diffuse functions, and the VV10 and rVV10 terms are evaluated on densities that were converged without them. Whatever the cluster leaves out, such as most of a molecule's binding by dispersion, stays the hybrid's. In six steps of deposition, ωB97M-V's values on a cluster lay a mean 0.07 eV (6%) from its values on the whole slab in our DFT code, mostly binding more, and 0.19 eV (25%) for one adsorption.", "zero_point_terms": "They are harmonic, from the vibrations of 16 atoms at and around the reacting bonds, with all the others held. DFT's are from central differences of 0.03 Å, which soften the turning of an X–H, so that a free H₂'s or HF's reads up to about 200i cm⁻¹. "}, "known_errors": ["Where 17 saddles from the same search were set against experiments, mostly for small molecules on silicon and metals, r²SCAN+rVV10's energy from the gas was off by 0.38 eV on average (70% of their mean size), and too low in 16. Against seven measured activation energies of eliminations from silanes, halodisilanes and germanes in the gas, r²SCAN+rVV10 with zero-point terms was off by 0.18 eV on average (8%), and missed our mark on the changes between like reactions (0.28 eV off, or about 100% of their mean size). On those molecules ωB97M-V (7%) and CCSD(T) (5%) met our marks. The highest step of one atom's removal didn't predict the measured activation energies of eight whole etches of Si and SiO₂, and missed our mark. Three of those, all by halogens or their atoms, had a stage for which no path to a stable product was found, and the other five were off by 0.8 eV on average (about 80%). These checks, and any counts of repeated searches, are from calculations in our DFT code, another code. The quickest 26 of 28 steps that were searched afresh in both codes had the same sort of outcome, though in one a search found only a part of the path. Their r²SCAN+rVV10 barriers and other energies differed by a mean 0.018 eV (under 2%), and by at most 0.05 eV but for two reaction energies (0.13 and 0.28 eV), whose searches probably found different products. The other 2 weren't compared.", "In a random 44 steps with a whole barrier, a harder search from another seed moved that by a mean 0.04 eV (3%), and lowered no highest saddle by over 0.05 eV, but in two it found only a barrier 0.3 or 0.5 eV (5 or 48%) higher. Of eight with a partial or stray path, it lowered one by 1.05 eV (75% of those barriers' mean). Of 11 with no barrier, it gave a saddle in one. ", "Energies are electronic ones, extrapolated to no smearing, with no zero-point, thermal or entropy terms and no spin–orbit coupling. They hold for this slab and coverage, and the slab's size wasn't varied for this case."], "doubts": ["Some of these results are doubtful; see the notes after them."], "reacting_bonds": {"mechanism_searched": "The reacting Ge atom gains F, and the Ge atom from which it parts gains H. The proton goes by way of NH₃, which takes it and gives up one of its own.", "site_and_mechanism": "by a relay", "bonds_to_form": ["Ge49–F85", "N87–H86", "Ge45–H88"], "bonds_to_break": ["F85–H86", "N87–H88", "Ge49–Ge45"]}, "outcome": "Two saddles were found on the path.", "values": [{"quantity": "barrier, for a later part of the step", "definition": "The energy of saddle 1 less that of the adsorbed complex. It's the path's largest rise from a minimum to a later saddle. The path itself starts 1.08 eV above the latter, and no barrier between those two was calculated.", "eV": {"r²SCAN+rVV10": 1.61, "HSE06-D3(BJ)": 1.78, "rev-vdW-DF2": 1.58, "RPBE": 1.95, "ωB97M-V on a cluster": 1.76}, "agreement": "The slab's 3 methods with dispersion span 0.20 eV, or 12% of r²SCAN+rVV10's value.", "zero_point_term_to_add_eV": {"r²SCAN+rVV10": -0.12}}, {"quantity": "saddle's energy from the gas, for a later part of the step", "definition": "The energy of saddle 1 less that of the reactants apart. It's negative where the saddle lies below the gas's level.", "eV": {"r²SCAN+rVV10": 0.54, "HSE06-D3(BJ)": 0.77, "rev-vdW-DF2": 0.54, "RPBE": 1.35, "ωB97M-V on a cluster": 0.82}, "agreement": "The slab's 3 methods with dispersion agree on the sign, and span 0.23 eV, or 43% of r²SCAN+rVV10's value. RPBE, without dispersion, has the same sign as r²SCAN+rVV10.", "zero_point_term_to_add_eV": {"r²SCAN+rVV10": 0.04}}, {"quantity": "reverse barrier, for a part of the step", "definition": "The energy of saddle 1 less that of the path's end. It's the largest such rise on the way back from the path's end.", "eV": {"r²SCAN+rVV10": 0.87, "HSE06-D3(BJ)": 0.92, "rev-vdW-DF2": 0.83, "RPBE": 1.21, "ωB97M-V on a cluster": 1.09}, "agreement": "The slab's 3 methods with dispersion span 0.09 eV, or 10% of r²SCAN+rVV10's value.", "zero_point_term_to_add_eV": {"r²SCAN+rVV10": -0.02}}, {"quantity": "adsorption energy", "definition": "The energy of the adsorbed complex less that of the reactants apart. It's negative where the gas binds, before it reacts. Only places near the reacting sites were searched.", "eV": {"r²SCAN+rVV10": -1.08, "HSE06-D3(BJ)": -1.01, "rev-vdW-DF2": -1.04, "RPBE": -0.6, "ωB97M-V on a cluster": -0.94}, "agreement": "The slab's 3 methods with dispersion agree on the sign, and span 0.07 eV, or 6% of r²SCAN+rVV10's value. RPBE, without dispersion, has the same sign as r²SCAN+rVV10.", "zero_point_term_to_add_eV": {"r²SCAN+rVV10": 0.16}}, {"quantity": "reaction energy", "definition": "The energy of the products apart less that of the reactants apart. It's negative where the step releases energy. The surface after was relaxed from this path's end, and may not be in its lowest form.", "eV": {"r²SCAN+rVV10": -0.05, "HSE06-D3(BJ)": 0.13, "rev-vdW-DF2": 0.0, "RPBE": 0.17, "ωB97M-V on a cluster": -0.01}, "agreement": "The slab's 3 methods with dispersion disagree on the sign, and span 0.18 eV. RPBE, without dispersion, has the opposite sign to r²SCAN+rVV10.", "zero_point_term_to_add_eV": {"r²SCAN+rVV10": 0.0}}, {"quantity": "reaction energy before anything leaves", "definition": "The energy of the path's end less that of the reactants apart.", "eV": {"r²SCAN+rVV10": -0.33, "HSE06-D3(BJ)": -0.15, "rev-vdW-DF2": -0.29, "RPBE": 0.14, "ωB97M-V on a cluster": -0.28}, "agreement": "The slab's 3 methods with dispersion agree on the sign, and span 0.18 eV, or 55% of r²SCAN+rVV10's value. RPBE, without dispersion, has the opposite sign to r²SCAN+rVV10.", "zero_point_term_to_add_eV": {"r²SCAN+rVV10": 0.06}}, {"quantity": "desorption energy of what leaves", "definition": "The energy of the products apart less that of the path's end. It includes the surface's relaxation afterwards, and no barrier to it was searched for.", "eV": {"r²SCAN+rVV10": 0.28, "HSE06-D3(BJ)": 0.27, "rev-vdW-DF2": 0.29, "RPBE": 0.03, "ωB97M-V on a cluster": 0.26}, "agreement": "The slab's 3 methods with dispersion agree on the sign, and span 0.02 eV, or 7% of r²SCAN+rVV10's value.", "zero_point_term_to_add_eV": {"r²SCAN+rVV10": -0.05}}], "notes": ["Where two minima follow each other on the path, the saddle between them wasn't located. They can differ in conformation or in bonding.", "A separate search over sites and conformers found no product of this equation alone that lies more than 0.05 eV below this path's.", "No rate is given, since the barrier or the vibrations that were calculated don't support one."], "states": {"about": "All of these are r²SCAN+rVV10's, unless a key names another method. An atom's number is its place in the cell, and a bonded neighbour is any atom within about 1.3 times the sum of the covalent radii, which at a saddle can be a mere contact. Energies count from the surface before the step, with any arriving gas far away. An imaginary wavenumber is from DFT's curvature along a direction that the optimiser's model gave, so its size is roughly a lower limit. Stiff vibrations are the harmonic ones above 1300 cm⁻¹, of the atoms around the reacting bonds alone. A slab's gap and edges are those of the whole thin slab at its k-points, surface states and underside included, so they aren't the material's own. Those points omit Γ, so they can overstate even the slab's gap, and serve only to compare states. Where a molecule has no bound empty level, its LUMO is a state of its box. The dipole is the whole cell's, and is positive where its positive end is on top. Bader's charges are left out where their basins were doubtful, and on a slab with covalent bonds between like atoms, where their signs can mislead. Hirshfeld's are on another scale, and are usually several times smaller. ", "in_order": [{"state": "the surface before the step", "is": "a minimum", "lengths_Å": {"Ge49–Ge45": 2.43}, "stiff_vibrations_per_cm": [2070, 2075], "bonded_neighbours_Å": {"Ge45": "Ge49 2.43, Ge28 2.44, Ge39 2.45, Ge37 2.45", "Ge49": "F84 1.78, Ge45 2.43, Ge57 2.44, Ge55 2.44"}, "hirshfeld_charges_e": {"Ge45": -0.01, "Ge49": 0.18}, "gap_eV": {"r²SCAN+rVV10": 2.13, "HSE06-D3(BJ)": 2.48}, "band_edges_from_the_vacuum_eV": {"r²SCAN+rVV10": {"highest_filled": -5.18, "lowest_empty": -3.05}, "HSE06-D3(BJ)": {"highest_filled": -5.36, "lowest_empty": -2.88}}, "dipole_e_Å": -0.17}, {"state": "the first arriving gas", "is": "a molecule of HF", "lengths_Å": {"F85–H86": 0.92}, "stiff_vibrations_per_cm": [4055], "bonded_neighbours_Å": {"F85": "H86 0.92", "H86": "F85 0.92"}, "hirshfeld_charges_e": {"F85": -0.22, "H86": 0.22}, "homo_lumo_gap_eV": {"r²SCAN+rVV10": 9.72, "HSE06-D3(BJ)": 10.73}}, {"state": "the second arriving gas", "is": "a molecule of NH₃", "lengths_Å": {"N87–H88": 1.01}, "stiff_vibrations_per_cm": [1663, 1665, 3449, 3570, 3574], "bonded_neighbours_Å": {"N87": "H89 1.01, H88 1.01, H90 1.01", "H88": "N87 1.01"}, "hirshfeld_charges_e": {"N87": -0.3, "H88": 0.1}, "homo_lumo_gap_eV": {"r²SCAN+rVV10": 6.21, "HSE06-D3(BJ)": 6.75}}, {"state": "the adsorbed complex", "is": "a minimum off the path, the lowest that was found with the gas whole, which may lie at another site", "energy_eV": -1.08, "lengths_Å": {"N87–H86": 1.55, "F85–H86": 1.0, "N87–H88": 1.02, "H88–F84": 1.96, "F85–Ge53": 3.11}, "stiff_vibrations_per_cm": [1654, 1668, 2069, 2102, 2604, 3394, 3517, 3566], "bonded_neighbours_Å": {"Ge53": "H76 1.54, Ge59 2.43, Ge55 2.43, Ge43 2.44", "F84": "Ge49 1.80", "F85": "H86 1.00", "H86": "F85 1.00", "N87": "H89 1.01, H90 1.01, H88 1.02", "H88": "N87 1.02"}, "hirshfeld_charges_e": {"Ge53": 0.07, "F84": -0.23, "F85": -0.27, "H86": 0.09, "N87": -0.19, "H88": 0.1}, "gap_eV": {"r²SCAN+rVV10": 2.11, "HSE06-D3(BJ)": 2.46}, "dipole_e_Å": 0.03}, {"state": "the path's start", "is": "a minimum", "energy_eV": 0.01, "lengths_Å": {"Ge49–F85": 1.81, "N87–H86": 1.03, "Ge45–H88": 2.36, "F85–H86": 3.19, "N87–H88": 1.05, "Ge49–Ge45": 3.87}}, {"state": "saddle 1", "is": "a saddle", "energy_eV": 0.54, "lengths_Å": {"Ge49–F85": 1.78, "N87–H86": 1.02, "Ge45–H88": 1.72, "F85–H86": 3.17, "N87–H88": 1.52, "Ge49–Ge45": 4.22}, "angles_deg": {"H86–F85–Ge49": 97, "Ge45–Ge49–F85": 103, "F85–H86–N87": 53, "H88–N87–H86": 107, "N87–H88–Ge45": 151, "Ge49–Ge45–H88": 36}, "imaginary_wavenumber_per_cm": 855, "stiff_vibrations_per_cm": [1613, 1633, 2053, 2054, 3340, 3450, 3484], "bonded_neighbours_Å": {"Ge45": "H88 1.72, Ge28 2.45, Ge37 2.46, Ge39 2.46", "Ge49": "F84 1.76, F85 1.78, Ge55 2.47, Ge57 2.48", "F85": "Ge49 1.78", "H86": "N87 1.02", "N87": "H86 1.02, H89 1.02, H90 1.02", "H88": "Ge45 1.72"}, "hirshfeld_charges_e": {"Ge45": -0.02, "Ge49": 0.35, "F85": -0.22, "H86": 0.1, "N87": -0.18, "H88": 0.0}, "gap_eV": {"r²SCAN+rVV10": 1.93, "HSE06-D3(BJ)": 2.3}, "dipole_e_Å": -0.19}, {"state": "intermediate 1", "is": "a minimum", "energy_eV": -0.15, "lengths_Å": {"Ge49–F85": 1.77, "N87–H86": 1.02, "Ge45–H88": 1.54, "F85–H86": 3.29, "N87–H88": 2.5, "Ge49–Ge45": 4.25}, "other_bonds_since_the_reactants": "Ge49–N87 formed"}, {"state": "intermediate 2", "is": "a minimum", "energy_eV": -0.12, "lengths_Å": {"Ge49–F85": 1.76, "N87–H86": 1.02, "Ge45–H88": 1.54, "F85–H86": 2.55, "N87–H88": 2.59, "Ge49–Ge45": 4.28}, "other_bonds_since_the_reactants": "Ge49–N87 formed"}, {"state": "saddle 2", "is": "a saddle", "energy_eV": 0.03, "lengths_Å": {"Ge49–F85": 1.75, "N87–H86": 1.01, "Ge45–H88": 1.54, "F85–H86": 2.3, "N87–H88": 2.78, "Ge49–Ge45": 4.32}, "angles_deg": {"H86–F85–Ge49": 102, "Ge45–Ge49–F85": 113, "F85–H86–N87": 97, "H88–N87–H86": 115, "N87–H88–Ge45": 115, "Ge49–Ge45–H88": 3}, "stiff_vibrations_per_cm": [1626, 1637, 2059, 2061, 2075, 3445, 3563, 3569], "bonded_neighbours_Å": {"Ge45": "H88 1.54, Ge28 2.43, Ge39 2.44, Ge37 2.44", "Ge49": "F85 1.75, F84 1.77, Ge57 2.47, Ge55 2.47", "F85": "Ge49 1.75", "H86": "N87 1.01", "N87": "H89 1.01, H86 1.01, H90 1.01", "H88": "Ge45 1.54"}, "hirshfeld_charges_e": {"Ge45": 0.05, "Ge49": 0.35, "F85": -0.23, "H86": 0.1, "N87": -0.27, "H88": -0.07}, "gap_eV": {"r²SCAN+rVV10": 2.06, "HSE06-D3(BJ)": 2.42}, "dipole_e_Å": -0.31}, {"state": "the path's end", "is": "a minimum", "energy_eV": -0.33, "lengths_Å": {"Ge49–F85": 1.77, "N87–H86": 1.02, "Ge45–H88": 1.55, "F85–H86": 3.98, "N87–H88": 5.12, "Ge49–Ge45": 3.94}, "stiff_vibrations_per_cm": [1654, 1663, 2032, 2067, 2069, 3429, 3549, 3558], "bonded_neighbours_Å": {"Ge45": "H88 1.55, Ge28 2.43, Ge39 2.44, Ge37 2.44", "Ge49": "F84 1.76, F85 1.77, Ge57 2.46, Ge55 2.46", "F85": "Ge49 1.77", "H86": "N87 1.02", "N87": "H89 1.02, H86 1.02, H90 1.02", "H88": "Ge45 1.55"}, "hirshfeld_charges_e": {"Ge45": 0.05, "Ge49": 0.34, "F85": -0.24, "H86": 0.11, "N87": -0.26, "H88": -0.08}, "gap_eV": {"r²SCAN+rVV10": 2.14, "HSE06-D3(BJ)": 2.49}, "dipole_e_Å": -0.14}, {"state": "the surface after the step", "is": "a minimum", "lengths_Å": {"Ge49–F85": 1.76, "Ge45–H88": 1.54, "Ge49–Ge45": 3.94}, "stiff_vibrations_per_cm": [2051, 2070, 2074], "bonded_neighbours_Å": {"Ge45": "H88 1.54, Ge28 2.43, Ge37 2.44, Ge39 2.44", "Ge49": "F84 1.75, F85 1.76, Ge55 2.45, Ge57 2.45", "F85": "Ge49 1.76", "H88": "Ge45 1.54"}, "hirshfeld_charges_e": {"Ge45": 0.05, "Ge49": 0.35, "F85": -0.24, "H88": -0.08}, "gap_eV": {"r²SCAN+rVV10": 2.15, "HSE06-D3(BJ)": 2.49}, "band_edges_from_the_vacuum_eV": {"r²SCAN+rVV10": {"highest_filled": -5.57, "lowest_empty": -3.42}, "HSE06-D3(BJ)": {"highest_filled": -5.75, "lowest_empty": -3.26}}, "dipole_e_Å": -0.44}, {"state": "the leaving gas", "is": "a molecule of NH₃", "lengths_Å": {"N87–H86": 1.01}, "stiff_vibrations_per_cm": [1661, 1662, 3443, 3564, 3565], "bonded_neighbours_Å": {"H86": "N87 1.01", "N87": "H90 1.01, H89 1.01, H86 1.01"}, "hirshfeld_charges_e": {"H86": 0.1, "N87": -0.3}, "homo_lumo_gap_eV": {"r²SCAN+rVV10": 6.21, "HSE06-D3(BJ)": 6.76}}]}, "structures": {"about": "Positions in Å of the reacting groups and the atoms that hold them, with the vacuum along +z. The minima and saddles are r²SCAN+rVV10's. The slab is periodic in its plane, so two bonded atoms may be printed a cell apart.", "the path's start": "Ge28 6.00 1.35 11.32; Ge37 4.11 -1.34 13.20; Ge39 7.90 -1.34 13.20; Ge45 6.00 0.24 13.54; Ge49 6.00 2.89 16.37; Ge55 3.78 3.07 15.33; Ge57 8.23 3.07 15.33; F84 6.01 4.26 17.47; F85 5.99 1.70 17.73; H86 6.87 -1.26 16.90; N87 6.01 -0.70 16.81; H88 6.00 -0.31 15.83; H89 5.18 -1.29 16.91; H90 6.00 0.13 17.43", "saddle 1": "Ge28 6.00 1.40 11.29; Ge37 4.04 -1.39 13.18; Ge39 7.96 -1.39 13.18; Ge45 6.00 0.08 13.36; Ge49 5.98 2.94 16.47; Ge55 3.78 3.07 15.36; Ge57 8.20 3.06 15.37; F84 6.00 4.44 17.38; F85 5.95 1.94 17.94; H86 6.99 -0.73 16.58; N87 6.07 -0.30 16.47; H88 6.02 0.28 15.07; H89 5.37 -1.04 16.50; H90 5.91 0.35 17.24", "saddle 2": "Ge28 6.00 1.40 11.21; Ge37 4.00 -1.41 13.20; Ge39 8.00 -1.41 13.20; Ge45 6.00 -0.02 13.17; Ge49 6.00 2.77 16.46; Ge55 3.80 2.99 15.38; Ge57 8.21 2.99 15.38; F84 6.01 4.41 17.15; F85 6.00 1.99 18.03; H86 6.74 -0.12 17.49; N87 5.97 -0.37 16.87; H88 6.00 0.91 14.40; H89 6.01 -1.38 16.74; H90 5.13 -0.17 17.39", "the path's end": "Ge28 6.00 1.40 11.20; Ge37 3.99 -1.45 13.23; Ge39 8.01 -1.45 13.23; Ge45 6.00 -0.06 13.14; Ge49 6.00 2.31 16.28; Ge55 3.84 3.00 15.33; Ge57 8.16 2.99 15.33; F84 6.00 3.07 17.87; F85 6.00 0.62 16.80; H86 6.80 -2.78 18.71; N87 5.99 -2.59 18.12; H88 6.00 0.88 14.36; H89 5.17 -2.79 18.68; H90 5.99 -1.58 17.95"}, "notes_on_the_results": {"doubts": ["The path's start lies 1.08 eV above the adsorbed complex. No path up to it was converged, so a higher saddle may lie there.", "At the path's start Ge45–Ge49 and F85–H86 parted already. No saddle was located for that, and one may lie higher.", "Another proposed path, which might be lower, came to nothing in DFT. It reacted in another way first."]}, "run_times": ["search for the step's paths with the learned potential PET-MAD and D3(BJ) (90 atoms): 3,567 s on 16 vCPUs (AMD EPYC).", "starts for a second search with the learned potential PET-MAD and D3(BJ) (90 atoms): 173 s on 8 vCPUs (AMD EPYC).", "searches for saddles and their ends with a learned potential, and not DFT (90 atoms): 386 s on one shared H100.", "single points on a second search's paths with the learned potential PET-MAD and D3(BJ) (90 atoms): 102 s on 4 vCPUs (Intel Xeon).", "search for the lowest product with the learned potential PET-MAD and D3(BJ), 2 runs (86 to 90 atoms): 158 to 229 s each on 16 vCPUs (AMD EPYC).", "first guesses at the step's saddles with the learned potential PET-MAD and D3(BJ) (86 atoms): 283 s on 16 vCPUs (AMD EPYC).", "relaxations with a learned potential, and not DFT (86 atoms): 20 s on one shared H100.", "checks of the proposed structures with the learned potential PET-MAD and D3(BJ) (86 atoms): 12 s on 8 vCPUs (Intel Xeon).", "single points of a molecule or a capped cluster in HSE06-D3(BJ), ωB97M-V, r²SCAN+rVV10, in a triple-zeta basis, in PySCF, 6 runs (23 to 29 atoms): 233 to 399 s each on 16 vCPUs (AMD EPYC, Intel Xeon).", "single points of a molecule or a capped cluster in HSE06-D3(BJ), ωB97M-V, r²SCAN+rVV10, in a triple-zeta basis, in PySCF, 3 runs (2 to 4 atoms): 8 to 16 s each on 8 vCPUs (AMD EPYC)."]}